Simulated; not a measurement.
{"formula": "Be2C", "space_group": "Fm-3m", "property": "the elastic constants, and the bulk, shear and Young's moduli", "method": {"name": "small strains, starting from the crystal as relaxed in MS2", "program": "VASP 6.6.1", "run_in": "MS2", "as_run": ["VASP strained the relaxed crystal, in MS2."], "in_general": "The cell is strained slightly along each independent direction, its atoms are relaxed, and the elastic constants are read from the stresses, in the ground state's own method and magnetic order. The moduli are Hill's means for a dense polycrystal at 0 K. They say how a perfect crystal gives at first, and nothing of when it yields or breaks. Our DFT code, VASP or ABINIT gives the forces and stresses, and our own scripts fit the constants to them. Outside our DFT code they also relax the atoms, and they correct VASP's stress for its cutoff."}, "notes": ["VASP strained the relaxed crystal, in MS2."], "values": {"bulk_modulus_in_GPa": 212, "shear_modulus_in_GPa": 241, "Young's_modulus_in_GPa": 524}, "structure": {"cell": {"a": 4.307}, "sites": [["Be", "8c", 0.25, 0.25, 0.25], ["C", "4a", 0, 0, 0]], "relaxed_in": "MS2", "starting_structure": "a measured one from the Crystallography Open Database"}, "notes_on_the_results": {"notes": ["Elastic constants in GPa (atoms relaxed under strains of about 1%): C₁₁ = 601, C₁₂ = 18.0, C₄₄ = 212.", "A polycrystal, by Hill's mean: bulk modulus 212 GPa, shear modulus 241 GPa, Young's modulus 524 GPa, Poisson's ratio 0.09."]}, "run_times": {"this_calculation": ["The learned potential PET-OMat, finite-difference Hessian to precondition DFT's relaxation, 2 runs (3 atoms): 10 to 11 s each on 4 vCPUs (AMD EPYC).", "VASP, MS2 relaxation in a fixed cell for the elastic constants, 2 runs (3 atoms, 10×10×10 k-mesh, 2 steps): 40 to 44 s each on 4 vCPUs (AMD EPYC).", "Together these used 7.0 vCPU-minutes."]}}